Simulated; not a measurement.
{"formula": "MnPd2Ag", "space_group": "P4/mmm", "property": "plasma frequency and Fermi velocity", "method": {"name": "r²SCAN", "program": "The DFT code and BoltzTraP2 26.3.1", "known_error": "In our tests on 28 metals, its plasma frequencies missed the measured ones by 13% in the median and were mostly too high, most of all in the magnets Fe and FeSn, at 1.7 and 2.6 times the measured."}, "notes": ["BoltzTraP2 interpolated the bands from 295 irreducible k-points. The sums over the Fermi surface are at 300 K, without spin–orbit coupling. The plasma frequency is Drude's, unscreened. All electrons are taken to have one mean free path λ, which isn't calculated. Correlations that make electrons heavier are left out.", "These are the figures of the magnetic order that is given, and can change much with that order.", "The remaining notes are on the crystal's structure and ground state.", "r²SCAN can give a metal moments that are too large, or that the real one lacks, and can choose the wrong order."], "values": {"plasma_frequency_eV": 6.02, "rms_fermi_velocity_1e5_m_per_s": 8.94, "resistivity_times_mean_free_path_1e-16_ohm_m2": 13.0, "lowest_plasma_frequency_eV": 5.99, "highest_plasma_frequency_eV": 6.08, "resistivity_times_mean_free_path_along_best_axis_1e-16_ohm_m2": 12.9, "resistivity_times_mean_free_path_along_worst_axis_1e-16_ohm_m2": 13.2, "spin_polarisation_of_current_percent": 38}, "structure": {"cell": {"a": 4.087, "c": 3.702}, "sites": [["Mn", "1a", 0, 0, 0], ["Pd", "2e", 0, 0.5, 0.5], ["Ag", "1c", 0.5, 0.5, 0]], "relaxed_in": "r²SCAN", "starting_structure": "a calculated one from the Alexandria database"}, "ground_state": {"method": "r²SCAN", "program": "dft", "energy_above_hull_meV_per_atom": 35, "magnetic_order": "ferromagnetic"}, "notes_on_the_results": {"notes": ["The plasma frequency is 5.99 eV in the ab plane and 6.08 along c, with a root mean square of 6.02.", "The resistivity times λ is 12.9 × 10⁻¹⁶ Ω m² in the ab plane and 13.2 along c, with a harmonic mean of 13.0.", "The mean plasma frequency is 5.00 eV for the majority spin and 3.36 eV for the minority spin, which add in squares. In these sums the two spins have 0.13 and 0.14 states per eV and atom, with root-mean-square velocities of 10.5 and 7.02 × 10⁵ m/s. With one relaxation time, the current's spin polarisation is 38%, in favour of the majority spin."]}, "run_times": {"this_property": ["r²SCAN single point with band energies, 3 runs (4 atoms, 3,328 k-points, spin-polarised): from 9 s (bands at 295 k-points) to 16 s (bands at 320 k-points) on 16 vCPUs (AMD EPYC), summing to 39 s.", "BoltzTraP2, band interpolation and Boltzmann transport, 2 runs (4 atoms): 12 s (5 bands, 295 irreducible k-points) and 14 s (6 bands, 125 irreducible k-points) on 4 vCPUs (Intel Xeon).", "Together these used 12 vCPU-minutes."]}}